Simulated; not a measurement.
{"formula": "MgS", "space_group": "R3m", "property": "point defect", "of": {"defect": "Mg vacancy", "site": ["Mg", "3a", 0, 0, 0]}, "method": {"name": "r²SCAN supercell at one k-point, searched from several starting structures in PBEsol, corrected for its size, and set against HSE06's band edges", "program": "VASP 6.6.1, with our DFT code for the band edges and the permittivity, and pydefect 0.10.1 for the correction"}, "notes": ["Only the nearest neighbours are listed, so longer bonds may be left out.", "The remaining notes are on the crystal's structure and ground state.", "The gap in r²SCAN is typically 20 to 30% too narrow, by our tests."], "caution": "Some of these results are doubtful; see the notes after them.", "values": {"stable_charges": null, "transition_levels": null, "formation_energy_with_fermi_level_at_valence_band_top_eV": null, "formation_energy_with_fermi_level_in_mid_gap_eV": null}, "structure": {"cell": {"a": 4.019, "c": 29.198}, "sites": [["Mg", "3a", 0, 0, 0], ["Mg", "3a", 0, 0, 0.2217], ["Mg", "3a", 0, 0, 0.4442], ["S", "3a", 0, 0, 0.084], ["S", "3a", 0, 0, 0.306], ["S", "3a", 0, 0, 0.5282]], "relaxed_in": "r²SCAN", "starting_structure": "a calculated one from the Alexandria database"}, "ground_state": {"method": "r²SCAN", "program": "our DFT code", "energy_above_hull_meV_per_atom": 26, "magnetic_order": "none"}, "notes_on_the_results": {"notes": ["Charges from +4 to −2 were calculated, in a supercell of 48 atoms whose images lie 10.6 Å apart. There, at one mean-value k-point, away from Γ, VASP relaxed 43 defect structures with PBEsol, and then, with r²SCAN, the best at each charge that the defect held. A relaxation stops, often at its first step in the second functional, once it is predicted to gain under 4 meV more in the first or 8 meV in the second, and that gain is counted. One that runs out of steps may have up to 50 meV left. The size correction (after Kumagai and Oba) uses a static permittivity of 6.2 to 6.5 by axis. Of three sites it is on the one that is lowest at a charge of −2, by 0.02 and 0.03 eV in PBEsol. Its other charges were started only there, and on another site its levels may differ.", "The band edges are HSE06's, by our DFT code, 4.5 eV apart. Aligned by the mean electrostatic potential, HSE06's valence-band top lies 0.44 eV below r²SCAN's, and its conduction-band bottom 0.04 eV below r²SCAN's, whose gap is 4.13 eV with the supercell's settings. Unless it is said below, a deep level stays put while those edges move, so its depth changes by that edge's shift.", "The defect's levels aren't settled, since at a charge of 0 the whole cell rearranged. Started from the same rearrangement, the perfect supercell gains nothing that matters in PBEsol, so the rearrangement is the defect's own, and reaches too far for this cell.", "The study goes on without counting those runs of the defect, so none of the numbers below is settled. As the Fermi level rises through the gap, the defect's charge goes from +3 to +2, then −1, then −2. (+3/+2) lies 0.10 eV above the valence-band top and 4.43 eV below the conduction-band bottom. (+2/−1) isn't settled: at a charge of 0, a state that holds its hole may be missing. The charge of +2 may not be stable at all, since the state at a charge of 0 may lie lower. (−1/−2) lies 2.60 eV above the valence-band top and 1.93 eV below the conduction-band bottom: its hole traps itself on a single S (one with 3 Mg neighbours). That comes from the closed shell's own orbital, counted from the band edge, which avoids the self-interaction that spreads such a carrier. This level moves with that edge, so HSE06's shift is no part of its depth.", "At a charge of −2, its 4 nearest S (at first 2.45 Å away) move about 0.05 Å outwards. At a charge of +2, one S atom nearby moves 2.3 Å, into the empty site, and then has 2 S at 2.09 Å. At a charge of +3, with one unpaired electron and 84% of the atoms' spin on two S, one S atom nearby moves 2.6 Å, into the empty site, and then has 2 S at 2.09 Å. At a charge of −1 the defect has the trapped hole. 83% of its orbital is on one S. The S's 3 bonds to Mg, of 2.37 Å, lengthen by 0.13 Å. The S moves 0.26 Å relative to those neighbours.", "Formation energy, not settled: 2.03 eV with the Fermi level in mid-gap (0.74 eV at the valence-band top and −2.17 eV at the conduction-band bottom), under the conditions of growth that favour the defect most, with a chemical potential, counted from the element at 0 K, of −3.26 eV for Mg, in equilibrium with solid MgS₂ (structure by analogy). Under the conditions that favour it least, it costs 3.26 eV more. Where the energy is below zero, the defect would form until it had moved the Fermi level.", "At a charge of −1 the defect can capture an electron from the conduction-band bottom, which frees 1.93 eV. Its luminescence isn't settled, since its levels aren't, so these numbers are only for information. The atoms then move, by 2.8 amu^½ Å in mass-weighted distance, and give 0.68 eV to phonons, so the emission peaks at 1.25 eV. Of that relaxation, 0.23 eV is the correction for the cell's size, mostly for the ions' polarisation beyond it. The motion and its forces are only those within the cell. By the forces that set off that motion, the phonons' mean energy is 36 meV, and so the Huang–Rhys factor is 19. That makes the band 0.37 eV wide at half its height in the cold, and 0.47 eV at 300 K. The two states' parabolas cross 0.58 eV up, which is the classical barrier to capture without light. Any error in HSE06's gap passes into these energies.", "At a charge of +4, +2 and 0 at least one starting structure didn't settle, or rearranged the whole cell, and is left out. At a charge of 0 or above, the vacancy's holes can bond the anions around it in many ways. So further starting structures brought those anions together, or moved one towards the empty site. The most promising new structures, if any, were also relaxed in r²SCAN, and count where it finds them clearly lower. A still lower one isn't ruled out. That near the valence-band top, and at so high a charge, (+3/+2) may not lie in the gap at all, given the error of the correction for the cell's size.", "These further numbers aren't settled. A state at a charge of 0 isn't counted, since the whole cell rearranged. If it is counted, then by r²SCAN's own states, at +4, +3, +2, +1, 0, −1 and −2, without the trapped one, (+2/0) lies 1.20 eV above the valence-band top, and (0/−1) lies 1.60 eV above the valence-band top.", "The remaining notes are on the crystal's structure and ground state.", "The crystal lies 26 meV per atom above another structure of this formula, a measured one (COD 9008672) in space group Fm-3m."], "on_the_method": {"known_error": "This sort of defect wasn't checked systematically, but donors' levels deeper than 0.1 eV were 0.4 eV from measured ones on average, and anion vacancies' 0.6 eV; formation energies were 0.5 eV off for Schottky and Frenkel pairs, nearly all in halides, and a like calculation of neutral oxygen vacancies was 0.8 eV off."}}, "run_times": {"this_property": ["Our DFT code, r²SCAN single point (6 atoms, 100 k-points): 4 s on 4 vCPUs (AMD EPYC).", "Our DFT code, HSE06 single point with band energies (6 atoms, 49 k-points, bands at 1 k-point): 17 s on 16 vCPUs (AMD EPYC).", "Our DFT code, r²SCAN single point with band energies (6 atoms, 147 k-points, bands at 4 k-points): 5 s on 4 vCPUs (AMD EPYC).", "Our DFT code, r²SCAN DFPT Γ-point phonons, permittivity and Born charges with their ground state (6 atoms, 100 k-points, further k-points of its own for the field's response): 11 s on 16 vCPUs (AMD EPYC).", "pydefect, finite-size charge corrections, 51 runs: 2 to 5 s each on 4 vCPUs (AMD EPYC), summing to 2.4 min.", "Its runs, timed or not, include those on the perfect crystal, and any on an element, but not those behind its hull of competing phases."]}}